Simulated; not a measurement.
{"formula": "AgAu2Sn6", "space_group": "C2/m", "property": "Mössbauer parameters", "of": {"nucleus": "197Au"}, "method": {"name": "r²SCAN", "program": "dft", "known_error": "Those of linear gold(I) were 11 to 38% too small, and those of square-planar gold(III) up to 1.9 mm/s off, most of all where the measured one is near zero."}, "notes": ["Spin–orbit coupling is left out, which can move the gradients at and beside Au and Sn. In our tests it moved some heavy elements' by next to nothing, and Bi's in Bi₂Se₃ by over half.", "The remaining notes are on the crystal's structure and ground state.", "r²SCAN puts grey tin, the reference for Sn, about 0.1 eV per atom too far below white tin, the metal (against the real difference in Mehl et al., arXiv:2010.07168). So a metal's formation energy can be about 0.1 eV too high for each Sn atom, as our fit to measured intermetallics also finds, with a wide scatter. That changes its energy above the hull only where elemental Sn is a competing phase."], "caution": "The crystal's structure or ground state is in some doubt; see the notes after the results.", "values": {"sites": {"Au": {"isomer_shift_mm_per_s": null, "quadrupole_splitting_mm_per_s": 0.21, "Vzz_1e21_V_per_m2": 1.93, "asymmetry": 0.43, "Vzz_axis": "at 28° to its shortest bond (to Sn)"}}}, "structure": {"cell": {"a": 14.13, "b": 4.973, "c": 9.225, "beta": 135.66}, "sites": [["Ag", "2a", 0, 0, 0], ["Au", "4i", 0.3486, 0, 0.7874], ["Sn", "4i", 0.1201, 0, 0.723], ["Sn", "4i", 0.2808, 0, 0.4069], ["Sn", "4i", 0.4295, 0, 0.1726]], "relaxed_in": "r²SCAN", "starting_structure": "a calculated one from the Alexandria database"}, "ground_state": {"method": "r²SCAN", "program": "dft", "energy_above_hull_meV_per_atom": 84, "magnetic_order": "none"}, "notes_on_the_results": {"notes": ["The parameters are for atoms at rest. Velocities are for the γ ray of 77.3 keV. The splitting has the sign of eQVzz, for the ground level's tabulated quadrupole moment Q of +547 mb (Stone, IAEA, INDC(NDS)-0833, 2021).", "At Au the isomer shift comes out as +2.19 mm/s.", "At Au, a coarser mesh of k-points changes the quadrupole splitting by 0.02 mm/s.", "By Löwdin's projections in the DFT code, Au's d orbitals hold 9.62 electrons, and dxy + dx²−y² − (dxz + dyz)/2 − dz² is 0.00, with z along the axis of Vzz. These counts move charge from anions to cations, so they compare only between sites with like neighbours, and to about 0.03 electron. A positive imbalance makes Vzz more positive, but uneven p orbitals, which aren't counted, often outweigh it.", "The isomer shift is against a source in Pt, from the density at the nucleus by a straight line that is fitted to the measured shifts of 12 sites. It misses those by nearly a fifth of their range, so the shift isn't given as a value.", "The remaining notes are on the crystal's structure and ground state.", "The crystal's relaxation moved far from the starting structure."]}, "run_times": {"this_property": ["r²SCAN single point with electric field gradients (9 atoms, 1,944 k-points): 96 s on 16 vCPUs (Intel Xeon).", "r²SCAN single point with electric field gradients on a coarser k-mesh as a check (9 atoms, 900 k-points): 62 s on 4 vCPUs (Intel Xeon).", "r²SCAN single point (9 atoms, 400 k-points): 23 s on 16 vCPUs (Intel Xeon).", "Together these used 36 vCPU-minutes."]}}